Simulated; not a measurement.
{"formula": "HfSe3", "space_group": "P2_1/m", "property": "pair of antisites", "of": {"defect": "Hf and Se on each other's sites", "ends_as": "another defect, in which an exchanged atom lies far from the site that it was given", "charge": 0}, "method": {"name": "r²SCAN+rVV10 supercell, relaxed in a fixed cell", "program": "dft", "known_error": "It wasn't checked against measurement; in our tests larger cells changed it by up to 0.52 eV, and may change it by more where the two atoms aren't neighbours or leave their sites."}, "notes": ["Two nearby atoms of unlike elements, from among Hf and Se, were exchanged in a supercell of 64 atoms that repeats every 12.0 Å, and all atoms were relaxed in the fixed cell.", "Only the neutral defect was calculated, though in a crystal with a gap a charged one may cost less.", "An element's sites are numbered in the order in which the structure lists them.", "The values leave out spin–orbit coupling.", "The remaining notes are on the crystal's structure and ground state.", "With spin–orbit coupling a gap in r²SCAN+rVV10 is usually too narrow, so it needn't be nearer the real one than the gap without."], "caution": "The crystal's structure or ground state is in some doubt; see the notes after the results.", "structure": {"cell": {"a": 5.404, "b": 3.726, "c": 9.464, "beta": 97.66}, "sites": [["Hf", "2e", 0.214, 0.25, 0.3435], ["Se", "2e", 0.047, 0.25, 0.8259], ["Se", "2e", 0.6117, 0.25, 0.8307], ["Se", "2e", 0.7372, 0.25, 0.4469]], "relaxed_in": "r²SCAN+rVV10", "starting_structure": "a calculated one from the Materials Project"}, "values": {"energy_to_exchange_two_nearby_atoms_eV": 3.46}, "ground_state": {"method": "r²SCAN+rVV10", "program": "dft", "energy_above_hull_meV_per_atom": 0, "magnetic_order": "none"}, "notes_on_the_results": {"notes": ["The cheapest pair is Hf–Se2 (2.74 Å), whose exchange takes 3.46 eV.", "The exchanged Hf ends 1.9 Å from the site that it was given, so the energy is that of what the swap turns into, and not of a plain pair of antisites. The distances that shorten by 0.4 Å or more, to under 3.6 Å, are 1 Hf–Se from 3.55 to 2.57 Å, 1 Hf–Se from 3.05 to 2.57 Å, 1 Hf–Se from 3.73 to 2.67 Å, 1 Hf–Se from 4.81 to 3.01 Å, 1 Se–Se from 3.05 to 2.49 Å, 1 Hf–Se from 4.03 to 3.31 Å and 2 more, which may include new bonds. In all, 1 Se and 1 Hf move by 1.4 to 1.9 Å.", "The crystal's gap in r²SCAN+rVV10 is 0.52 eV, and the swap leaves no level deep in it, and no free electrons or holes.", "One Se lies 7.0 Å away, about as far as the supercell reaches, yet its bond to one Se, which is 4.9 Å from the defect, goes from 2.36 to 2.47 Å. So the distortion may be that of the defect and its copies together, and a lone one's may differ. A learned potential (PET-OMat) gave DFT its first guesses, and found no other low minimum by pushing the atoms around this pair, leaving aside any in which it goes back. Also relaxed: Hf–Se1 (2.73 Å), 0.05 eV higher; Hf–Se3 (2.87 Å), 2.66 eV higher. A further pair was relaxed only with that potential, which puts Hf–Se3 (2.71 Å) higher, though it can misrank them. The relaxation kept any symmetry that the pair has, which may be all that stops its atoms from going back.", "The remaining notes are on the crystal's structure and ground state.", "At its size, the gap in r²SCAN+rVV10 is typically 20 to 40% too narrow, by our tests, and can be under half the real one."]}, "run_times": {"this_property": ["The learned potential PET-OMat, relaxations of a supercell with an antisite pair (64 atoms, 4 defect positions): 78 s on 16 vCPUs (AMD EPYC).", "r²SCAN+rVV10 relaxation in a fixed cell, 4 runs (64 atoms, 2×2×2 k-mesh): from 91 s (6 steps) to 5.4 min (18 steps) on 16 vCPUs (AMD EPYC), summing to 11 min.", "r²SCAN+rVV10 single point, 8 runs (64 atoms): from 77 s (2×2×2 k-mesh, spin-polarised) to 3.0 min (3×3×3 k-mesh) on 16 vCPUs (AMD EPYC), summing to 15 min.", "r²SCAN+rVV10 single point, 2 runs (8 atoms): 16 s (64 k-points) and 30 s (216 k-points) on 4 vCPUs (AMD EPYC).", "Together these used 7.4 vCPU-hours.", "Its runs, timed or not, include those on the perfect crystal."]}}